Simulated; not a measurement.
{"formula": "MnPd6Zn5", "space_group": "Cmmm", "property": "relaxed structure and formation energy", "method": {"name": "r²SCAN", "program": "dft", "known_error": "On magnetic metals in our tests, it missed measured formation enthalpies by 0.08 eV per atom and volumes by 2% on average. Its competing phases and elements may have used any of our builds. Put on one zero, their energies agreed within 0.13 meV per atom in nine of ten, but about one magnetic run in fifty ended in another state."}, "notes": ["A learned potential took the relaxation's first steps, and DFT finished it. No distortion of lower symmetry was looked for, except any that an order of spins or orbitals brings, so the crystal may be unstable against one.", "The hull is built from a list of measured and predicted phases of these elements, in the same method. Most of those were relaxed by a learned potential and then loosely by DFT, which in a few left the potential's cell as it was.", "In our tests the cohesive energies of 22 transition metals missed by 0.4 eV per atom on average, and a compound carries its elements' errors in proportion.", "The states at the Fermi level are averaged over about 0.1 eV.", "A label such as Pd1 counts that element's sites, in the structure's order.", "The formation energy is relative to antiferromagnetic δ-Mn (lower in r²SCAN than its usual form), fcc Pd (ferromagnetic in r²SCAN, unlike the real metal; the moments lower that metal by about 10 meV per Pd atom) and hcp Zn.", "Our list of phases has no other structure of this formula, so none was compared.", "r²SCAN can give a metal moments that are too large, or that the real one lacks, and can choose the wrong order."], "structure": {"cell": {"a": 4.09, "b": 12.263, "c": 6.742}, "sites": [["Mn", "2a", 0, 0, 0], ["Pd", "4l", 0, 0.5, 0.255], ["Pd", "8n", 0, 0.168, 0.2521], ["Zn", "2d", 0, 0, 0.5], ["Zn", "4i", 0, 0.3347, 0], ["Zn", "4j", 0, 0.3341, 0.5]], "relaxed_in": "r²SCAN", "before_relaxation": {"source": "a calculated one from the Alexandria database", "space_group": "Cmmm", "cell": {"a": 4.133, "b": 12.424, "c": 6.789}, "sites": [["Mn", "2a", 0, 0, 0], ["Pd", "4l", 0, 0.5, 0.2537], ["Pd", "8n", 0, 0.1675, 0.2507], ["Zn", "2d", 0, 0, 0.5], ["Zn", "4i", 0, 0.3354, 0], ["Zn", "4j", 0, 0.3334, 0.5]]}}, "values": {"formation_energy_eV_per_atom": -0.581, "energy_above_hull_meV_per_atom": 7, "cohesive_energy_eV_per_atom": 3.51, "band_gap_eV": 0.0, "states_at_fermi_level_per_eV_per_atom": 0.2, "unenhanced_sommerfeld_coefficient_mJ_per_K2_per_mol_of_atoms": 0.47, "density_g_per_cm3": 10.02, "volume_Å3_per_atom": 14.09, "magnetic_order": "antiferromagnetic", "kind_of_order_is_decided_in_this_method": true, "net_moment_μB_per_formula_unit": 0.0, "dimensions_of_bonding": 3, "is_polar": false, "nearest_neighbours_Å": {"Pd–Zn": 2.62, "Mn–Pd": 2.67}, "neighbours": {"Mn": "8 Pd at 2.67 Å and 4 Zn at 2.88 Å [cuboctahedron]", "Pd1": "6 Zn (2 at 2.62, 2 at 2.63 and 2 at 2.66 Å), 2 Mn at 2.67 Å and 4 Pd at 2.90 Å", "Pd2": "7 Zn (3 at 2.64, 1 at 2.65 and 3 at 2.66 Å), 1 Mn at 2.67 Å and 4 Pd (2 at 2.87 and 2 at 2.90 Å) [cuboctahedron]", "Zn1": "8 Pd (4 at 2.63 and 4 at 2.65 Å) and 4 Zn at 2.88 Å [cuboctahedron]", "Zn2": "8 Pd at 2.66 Å, 2 Mn at 2.88 Å and 2 Zn at 2.92 Å [cuboctahedron]", "Zn3": "8 Pd (2 at 2.62 and 6 at 2.64 Å) and 4 Zn (2 at 2.88 and 2 at 2.90 Å) [cuboctahedron]"}, "lowest_mixture_of_other_formulas": [{"formula": "PdZn", "space_group": "P4/mmm", "share_of_atoms": 0.833, "formation_energy_eV_per_atom": -0.596, "structure_is_from": "the Materials Project"}, {"formula": "MnPd", "space_group": "P4/mmm", "share_of_atoms": 0.167, "formation_energy_eV_per_atom": -0.544, "structure_is_from": "the Materials Project"}], "energy_above_that_mixture_meV_per_atom": 7}, "notes_on_the_results": {"notes": ["The relaxed crystal is itself among the listed phases, one from Alexandria."]}, "run_times": {"relaxation_and_ground_state": ["The learned potential PET-OMat, first guess at the structure, which DFT may not use (12 atoms): 9 s on 4 vCPUs (Intel Xeon).", "r²SCAN single point, 6 runs (spin-polarised): from 9 s (12 atoms, 48 k-points) to 4.3 min (24 atoms, 160 k-points, light settings) on 4 vCPUs, summing to 9.9 min.", "r²SCAN single point, 2 runs (24 atoms, spin-polarised, light settings): 4 s (150 k-points) and 4 s (144 k-points) on one H100 GPU.", "r²SCAN single point, 3 runs (spin-polarised): from 10 s (12 atoms, 300 k-points, light settings) to 26 s (12 atoms, 480 k-points) on 16 vCPUs (Intel Xeon), summing to 56 s.", "r²SCAN relaxation, 2 runs (12 atoms, spin-polarised): 4 s (216 k-points, 5 steps) and 4 s (480 k-points, 4 steps) on one H100 GPU.", "r²SCAN relaxation (24 atoms, 108 k-points, spin-polarised, 4 steps): 74 s on 4 vCPUs (Intel Xeon 6975P-C).", "r²SCAN relaxation (24 atoms, 288 k-points, spin-polarised, 4 steps): 28 s on 16 vCPUs (AMD EPYC).", "r²SCAN single point with band energies (24 atoms, 288 k-points, bands at 150 k-points, spin-polarised): 54 s on 16 vCPUs (AMD EPYC).", "Together these used 82 vCPU-minutes and 15 s of an H100."]}}